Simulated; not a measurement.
{"formula": "Ta4CSe5", "space_group": "C2/m", "property": "orbital make-up of the electronic states", "method": {"name": "r²SCAN, with Löwdin's projections of the states", "program": "our DFT code", "known_error": "In our tests on 61 crystals, our DFT code and VASP agreed within 0.05 eV on a centre and 1 point on a share nine times in ten, but another choice of orbitals often changes a share by 10 to 60% of itself, and typically moves a centre by 0.1 eV, or by 0.3 for an early metal's d and 0.7 for a metal's p."}, "notes": ["Our DFT code projects the states on free atoms' orbitals, made orthogonal by Löwdin's method, and our own script averages over energy, so counts and shares are approximate.", "A shell's centre is the mean energy of the middle 80% of its filled states, over all its element's atoms, and its marks are the means around their 10% and 90% points. Its count includes its share of the bonds, so a formally empty shell has one too.", "Energies are from the Fermi level, and states are counted down to −17 eV. A shell may have gaps between its marks, so its centre is a mean and needn't be a level. Weight in a distant band can pull a mark far out, and the centre too.", "Densities of states are of both spins, and are converged to about 5%, except beside narrow peaks and in dips. Those at the Fermi level are averaged over about 0.1 eV, so beside a steep edge they take in its tail.", "The rest of the states lies in shells that aren't named, such as most elements' outer s, or in no orbital, as between the atoms. Most metals' empty p shells aren't projected on, so their neighbours' counts and shares take in part of that weight.", "These states are calculated without spin–orbit coupling, which would split Se 4p and Ta 5d."], "values": {"filled_shells": {"Ta 5d": {"electrons_per_atom": 3.9, "centre_eV": null, "lower_mark_eV": null, "upper_mark_eV": -1.1}, "C 2p": {"electrons_per_atom": 3.3, "centre_eV": -5.73, "lower_mark_eV": -7.3, "upper_mark_eV": -4.1}, "Se 4p": {"electrons_per_atom": 4.4, "centre_eV": -4.07, "lower_mark_eV": -6.2, "upper_mark_eV": -1.8}}, "states_at_the_fermi_level_per_eV_per_atom": 0.21, "mean_states_per_eV_per_atom_in_ranges_from_the_fermi_level": {"−1.5 to 0 eV": 0.27, "−0.3 to 0 eV": 0.16, "0 to 0.3 eV": 0.27, "0 to 1.5 eV": 0.61}, "shares_at_the_fermi_level_percent": {"Ta 5d": 71, "Se 4p": 22, "C 2p": 1, "the rest": 6}, "states_at_the_fermi_level_per_eV_per_atom_of_its_element": {"Ta 5d": 0.37, "C 2p": 0.028, "Se 4p": 0.089}}, "structure": {"cell": {"a": 16.051, "b": 3.448, "c": 7.19, "beta": 103.14}, "sites": [["Ta", "4i", 0.1338, 0, 0.0689], ["Ta", "4i", 0.4987, 0, 0.2012], ["C", "2a", 0, 0, 0], ["Se", "2c", 0, 0, 0.5], ["Se", "4i", 0.3306, 0, 0.1702], ["Se", "4i", 0.3383, 0, 0.6594]], "relaxed_in": "r²SCAN", "starting_structure": "a calculated one from the Alexandria database"}, "ground_state": {"method": "r²SCAN", "program": "our DFT code", "energy_above_hull_meV_per_atom": 22, "magnetic_order": "none"}, "notes_on_the_results": {"notes": ["Part of Ta 5d lies far down, among the s bands, which pull its lower mark down to −9.8 eV, and can pull its centre too, which comes out at −4.07 eV, so neither is given as a value.", "Within 1.5 eV of the Fermi level the density of states, per eV and atom and averaged over about 0.1 eV, is highest (1.01) at +1.40 eV. Within 1.5 eV of the Fermi level it is lowest (0.13) at −0.25 eV."]}, "run_times": {"this_property": ["Our DFT code, r²SCAN single point with density of states (10 atoms, 605 k-points, 4,000-point k-mesh for the density of states): 97 s on 16 vCPUs (AMD EPYC)."]}}